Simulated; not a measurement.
{"subject": "Diffusion of one Cu adatom on fcc Co(111)", "series": ["Adatoms on fcc Co(111), in which the adatom changes", "Cu adatoms on metals' close-packed faces, in which the substrate's metal changes"], "substrate": "The cell has Co₆₄ and one adatom, in 10.06 × 10.06 Å at 60°, and is 21.9 Å high. It was cut from the fcc crystal (a = 3.557 Å in RPBE), with close-packed rows along x, and its lowest 32 atoms are held. In RPBE the slab's moments of over 0.3 μB are all parallel. The clean slab was relaxed in each semilocal method, also from one random shake, which found nothing lower by over 0.02 eV. No other reconstruction was tried, whatever the real face does.", "method": {"RPBE": "Plane-wave PAW in the DFT code, with a cutoff of 420 eV (the middle of a smooth one), 3 × 3 k-points centred on Γ, Gaussian smearing of 0.15 eV extrapolated to zero, and a dipole correction. Spin is collinear, with a free moment. Each site and saddle is converged to 0.03 eV/Å on DFT's own forces, and each saddle's DFT curvature along its path is negative or nearly zero, unless a doubt says otherwise. Forces had an SCF tolerance of 1e-6 eV an atom, which is looser than the default. Each energy had the default, and the program's search for lower electronic states. In a magnetic slab that search keeps the order of the slab's moments.", "r²SCAN+rVV10": "Converged in the same way at its own lattice constant (-1.5%), with a cutoff of 510 eV. Its points began at RPBE's, and it had no search of its own for other sites or paths.", "search": "The learned potential PET-OMat-S v1.0.0, corrected to this case's 9 RPBE points, proposed the structures. From 6 unlike places it found 2 sites and traced 1 path between sites, and 4 exchanges with one surface atom, of which DFT followed the lowest if it came within about 0.6 eV of the hops. Every energy here is DFT's, but which sites a saddle joins, and the stability of each point in other directions, rest on that corrected potential. An exchange that DFT didn't follow can still end far below the adatom's lowest site.", "left_out": "The energies have no zero-point or thermal part, and no spin–orbit coupling. The cell is neutral, and the surface has no defects but those named."}, "known_errors": ["Against 87 measured barriers on flat faces, mostly of metals, r²SCAN+rVV10's median error is 26% (0.08 eV), more often too high than too low, which misses our mark of 20%. Between cases that share an adatom or a substrate and differ by over 0.1 eV, it has the right order in 169 of 186 pairs, with a mean error of 47% of the mean difference. The measurements have errors too, and those of different laboratories sometimes differ severalfold. On the 67 that all three have, the median errors are 25% in r²SCAN+rVV10, 26% in PBEsol and 19% in RPBE.", "Against 26 measured adsorption energies of metal atoms, nearly all on metals, r²SCAN+rVV10's median error is 26% (0.53 eV; always guessing the measured median gives 15%), and it binds too strongly in 21. That misses our mark of 10%.", "A harder search from other starts, begun on another potential, was made for 24 random cases of this sort. It changed none of 31 barriers by over 0.03 eV, and 2 more had a value in only one of the searches. Rearranged structures are only met by chance, and it met one over 0.1 eV below the usual search's lowest in 1 of those cases. In one its lowest site was 1.6 eV (20%) higher.", "In 15 random cases on flat metals, two more layers with a finer k-mesh and more vacuum changed barriers by a mean of 0.01 eV (2% of their mean size) and at most 0.03 eV, and adsorption energies by a mean of 0.04 eV (1% or less of their mean size) and at most 0.14 eV. In 1 case the larger cell gave no barrier. In one more the two cells' lowest sites were unlike structures, 2.8 eV apart.", "In 11 random cases on flat metals, a wider cell changed barriers by a mean of 0.01 eV (3% of their mean size) and at most 0.07 eV, and adsorption energies by a mean of 0.04 eV (1% of their mean size) and at most 0.11 eV. In one more the two cells' lowest sites were unlike structures, 1.1 eV apart."], "meanings": "An adsorption energy is from the clean slab and the free atom, and is negative where the atom binds. A barrier for hopping is the highest saddle on the lowest route that was found from the adatom's lowest site to a copy of it, less that site's energy. A structure counts as rearranged, and not as a site, if an atom of the slab has left its place, or if the adatom lies over 2 Å below where it would touch the slab from above (by covalent radii).", "energies_eV": {"barrier for hopping, in the easiest direction": {"RPBE": 0.063, "r²SCAN+rVV10": 0.058}, "adsorption energy": {"RPBE": -2.553, "r²SCAN+rVV10": -3.438}}, "rates_per_second": {"about": "At 25, 100, 250 and 400 °C, for crossing one copy of that saddle from the site that its barrier counts from, by transition-state theory with no tunnelling or recrossing. Every method takes RPBE's prefactors, which treat the adatom alone, on a held slab, as a quantum harmonic oscillator. The prefactors haven't been checked against measurements, and an error of 0.1 eV in a barrier changes a rate 49-fold at 25 °C and 5.6-fold at 400 °C.", "hopping, in the easiest direction": {"prefactor": "1.7e12, 1.7e12, 1.7e12, 1.7e12 (from vibrations of 2.2, 2.2 and 5.2 THz at the site, and 2.9 and 5.3 THz across the saddle)", "RPBE": "1.4e11, 2.4e11, 4.1e11, 5.6e11", "r²SCAN+rVV10": "1.7e11, 2.7e11, 4.6e11, 6.1e11"}}, "routes_in_RPBE": {"barrier for hopping, in the easiest direction": "Routes of this height span the whole plane. On the corrected potential one of them has 2 moves, of 1.4 and 1.5 Å, and advances by (1.3, -2.2) Å."}, "sites_and_saddles_in_RPBE": {"lowest site": {"place": "an hcp hollow (above an atom of the second layer)", "nearest_neighbours_A": "3 Co at 2.43", "height_over_the_clean_slab's_outermost_atom_A": 1.94, "most_displaced_atom_of_the_slab": "Co, by 0.03 Å", "adatom's_Bader_charge_e": 0.01, "adatom's_Hirshfeld_moment_muB_along_the_top_layer's": 0.08, "change_in_the_work_function_eV": -0.43, "atoms_around_the_adatom_A": "Cu 0.00 0.00 0.00; Co 0.00 -1.48 -1.93; Co 1.28 0.74 -1.93; Co -1.28 0.74 -1.93; Co 2.51 -1.45 -1.92; Co -2.51 -1.45 -1.92; Co 0.00 2.90 -1.92; Co 0.00 0.00 -3.92"}, "saddle of the hop": {"energy_over_the_lowest_site_eV": 0.063, "place": "a bridge", "nearest_neighbours_A": "1 Co at 2.37, 1 Co at 2.38, 1 Co at 2.82", "height_over_the_clean_slab's_outermost_atom_A": 1.95, "most_displaced_atom_of_the_slab": "Co, by 0.07 Å", "adatom's_Bader_charge_e": 0.01, "adatom's_Hirshfeld_moment_muB_along_the_top_layer's": 0.06, "change_in_the_work_function_eV": -0.43, "adatom's_rough_share_of_the_motion_along_the_path": 0.98, "atoms_around_the_adatom_A": "Cu 0.00 0.00 0.00; Co 0.60 1.16 -1.98; Co -0.70 -1.10 -1.98; Co 1.80 -1.04 -1.90; Co -1.91 1.10 -1.90; Co 3.10 1.12 -1.95; Co 0.58 -3.24 -1.95; Co -0.68 3.30 -1.95; Co -3.21 -1.06 -1.95; Co -0.69 0.39 -3.94"}, "other site 1": {"energy_over_the_lowest_site_eV": 0.025, "place": "an fcc hollow (above no atom of the second layer)", "nearest_neighbours_A": "2 Co at 2.44, 1 Co at 2.45", "height_over_the_clean_slab's_outermost_atom_A": 1.96, "most_displaced_atom_of_the_slab": "Co, by 0.02 Å", "adatom's_Bader_charge_e": 0.01, "adatom's_Hirshfeld_moment_muB_along_the_top_layer's": 0.05, "change_in_the_work_function_eV": -0.43, "atoms_around_the_adatom_A": "Cu 0.00 0.00 0.00; Co 0.01 1.46 -1.95; Co -1.27 -0.74 -1.95; Co 1.28 -0.74 -1.95; Co -2.50 1.44 -1.94; Co 2.52 1.44 -1.94; Co 0.01 -2.90 -1.94; Co -1.25 0.72 -3.93; Co 1.27 0.72 -3.93; Co 0.01 -1.46 -3.93"}}, "clean_surface": {"work_function_eV": {"RPBE": 4.82, "r²SCAN+rVV10": 5.2}, "top_layer's_d_band_centre_from_the_Fermi_level_eV": {"RPBE": {"Co": -1.34}}, "largest_Hirshfeld_moment_of_an_atom_muB": {"RPBE": 1.76, "r²SCAN+rVV10": 1.86}}, "free_atom": {"moment_muB": {"RPBE": 1.0, "r²SCAN+rVV10": 1.0}}, "run_times": ["r²SCAN+rVV10 relaxation of a bulk metal in the DFT code (1 atoms): 13 s on 8 vCPUs (AMD EPYC).", "r²SCAN+rVV10 relaxation of a clean slab (64 atoms): 470 s on 16 vCPUs (AMD EPYC).", "RPBE relaxation of a bulk metal in the DFT code (1 atoms): 6 s on 8 vCPUs (AMD EPYC).", "RPBE relaxation of a clean slab, 2 runs (64 atoms): 52 to 285 s each on 16 vCPUs (Intel Xeon).", "search for sites and paths on the learned potential PET-OMat-S v1.0.0 (65 atoms): 103 s on 8 vCPUs (AMD EPYC).", "RPBE single points that steer the search in the DFT code, 3 runs (65 atoms): 90 to 283 s each on 16 vCPUs (AMD EPYC, AMD EPYC 9755, Intel Xeon).", "search for sites and paths on the learned potential PET-OMat-S v1.0.0, corrected to the DFT points so far, 2 runs (65 atoms): 109 to 145 s each on 8 vCPUs (AMD EPYC).", "RPBE points that settle a minimum, and its search for lower states, in the DFT code, 2 runs (65 atoms): 230 to 280 s each on 16 vCPUs (Intel Xeon, Intel Xeon 6975P-C).", "RPBE points that settle a saddle, and its search for lower states, in the DFT code (65 atoms): 233 s on 16 vCPUs (AMD EPYC).", "RPBE single point of a clean slab, with the search for lower states, in the DFT code (64 atoms): 154 s on 16 vCPUs (AMD EPYC).", "RPBE states of a free atom in the DFT code (1 atoms): 11 s on 8 vCPUs (AMD EPYC).", "RPBE single points for the adatom's vibrations in the DFT code, 2 runs (65 atoms): 377 to 449 s each on 16 vCPUs (Intel Xeon, Intel Xeon 6975P-C).", "r²SCAN+rVV10 single point of a clean slab, with the search for lower states, in the DFT code (64 atoms): 532 s on 16 vCPUs (Intel Xeon).", "r²SCAN+rVV10 states of a free atom in the DFT code (1 atoms): 30 s on 8 vCPUs (AMD EPYC).", "r²SCAN+rVV10 points that settle a minimum, and its search for lower states, in the DFT code, 2 runs (65 atoms): 469 to 1,052 s each on 16 vCPUs (AMD EPYC, Intel Xeon).", "r²SCAN+rVV10 points that settle a saddle, and its search for lower states, in the DFT code (65 atoms): 550 s on 16 vCPUs (AMD EPYC)."]}